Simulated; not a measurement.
{"material": "amorphous Ge₂₇Sb₁₀Se₃₄Te₂₉", "family": "selector and phase-change alloys", "design": {"base": "Se", "second": "Sb", "second_percent": 10, "third": "Te", "third_percent": 29, "fourth": "Ge", "fourth_percent": 27}, "nominal_atomic_percent": {"Ge": 27.0, "Sb": 10.0, "Se": 34.0, "Te": 29.0}, "method": "A learned potential (a NEP) cooled 6 melts of about 100 atoms (starting temperature 1200 K) at 0.7 K/ps, under 0.3 GPa, and another, PET-MAD, annealed them. r²SCAN+rVV10 then relaxed each glass's atoms and volume at 0 K. The melts were cooled under a load, which was chosen to bring six trial glasses near their measured densities. So fast a quench leaves more disorder than a real glass has, and the composition may really crystallise or unmix. VASP then calculated the cells in r²SCAN+rVV10 at one k-point, without spin. A cell counts as relaxed if no force is over 0.15 eV/Å. A learned potential proposes how the ions follow a strain or a field, and directions in which it slides are pinned. That can leave one cell's modulus a fifth too high. The moduli are Voigt's averages, an upper bound. Neighbours are counted within 0.4 Å of the sum of their covalent radii but not across four-membered rings, and their means are over the atoms. The mean bond length averages each kind of bond's median. The formation energy is from the elements' crystals and molecules, whose runs had their own cutoff and k-meshes, with no correction. The electrons' responses are plain r²SCAN's. The spectrum is of independent electrons on a finer mesh, with the empty bands raised by HSE06's shift. Tauc's line is fitted where α is 100,000 to 400,000 per cm. The index is at 1550 nm, from that spectrum alone. The index leaves out the defects' absorption, below the Tauc gap or under 0.25 eV in r²SCAN. A nearly gapless cell's index can be a fifth from the others'.", "check_against_measurements": {"summary": "Against measurements on chalcogenide films and glasses, this method's mean error, and its root-mean-square error in a change, were: density 3% low and 4% (32 cases, and 1 with no value); Young's modulus 14% low and 20% (32 cases); index 7% high and 11% (18 cases); dielectric constant κ 4% high and 24% (8 cases, and 2 with no value); Tauc gap 22% low and 29% (27 cases). Over amorphous materials of all sorts, they were 1% high and 2% for 50 bond lengths, and 1% high and 13% for 53 coordination numbers. Between like materials the Tauc gap did no better than predicting no change. There were too few cases to judge dielectric constant κ. No formation energy or thermal conductivity was compared.", "properties": {"density": {"bar": "met", "least_change_taken_as_resolved": "10%"}, "Young's modulus": {"bar": "missed, with an error in a change of 20%, against a bar of 13% and 44% for predicting no change", "least_change_taken_as_resolved": "22%"}, "refractive index": {"bar": "missed, with an error in a change of 11%, against a bar of 3.5% and 22% for predicting no change", "least_change_taken_as_resolved": "13%"}, "mean bond length": {"bar": "missed, with an error in a change of 2.7% among films, against a bar of 2% and 22% for predicting no change", "least_change_taken_as_resolved": "4%"}, "mean coordination number": {"bar": "missed, with an error in a change of 13% (15% among films), against a bar of 10% and 69% for predicting no change", "least_change_taken_as_resolved": "17%"}}, "failed": {"Tauc gap, between like materials": "an error in a change of 29%, against a bar of 9% and 24% for predicting no change"}}, "remarks": ["Tauc's line is fitted to the cells' mean r²SCAN spectrum of independent electrons, raised by that much, where α is 100,000 to 400,000 cm⁻¹."], "density_g_per_cm3": {"mean": 4.996, "standard_error": 0.016, "cells": 6}, "youngs_modulus_gpa": {"mean": 19.062, "standard_error": 0.605, "cells": 6}, "refractive_index": {"mean": 3.443, "standard_error": 0.039, "cells": 4}, "static_dielectric_constant": {"mean": 19.145, "standard_error": 0.863, "cells": 4}, "tauc_gap_ev": {"mean": 0.897, "standard_error": 0.027, "cells": 4}, "mean_coordination": {"mean": 2.673, "standard_error": 0.011, "cells": 6}, "mean_bond_length_angstrom": {"mean": 2.574, "standard_error": 0.003, "cells": 6}, "formation_energy_ev_per_atom": {"mean": -0.079, "standard_error": 0.004, "cells": 6}, "reuss_lower_bound_on_youngs_modulus_gpa": 16.684, "neighbours": {"Ge": {"Ge": {"number": 0.185, "median_distance_angstrom": 2.477}, "Sb": {"number": 0.043, "median_distance_angstrom": 2.774}, "Se": {"number": 2.043, "median_distance_angstrom": 2.399}, "Te": {"number": 1.414, "median_distance_angstrom": 2.639}}, "Sb": {"Ge": {"number": 0.117, "median_distance_angstrom": 2.774}, "Se": {"number": 1.55, "median_distance_angstrom": 2.652}, "Te": {"number": 1.467, "median_distance_angstrom": 2.9}}, "Se": {"Ge": {"number": 1.623, "median_distance_angstrom": 2.399}, "Sb": {"number": 0.456, "median_distance_angstrom": 2.652}, "Te": {"number": 0.049, "median_distance_angstrom": 2.577}}, "Te": {"Ge": {"number": 1.316, "median_distance_angstrom": 2.639}, "Sb": {"number": 0.506, "median_distance_angstrom": 2.9}, "Se": {"number": 0.057, "median_distance_angstrom": 2.577}, "Te": {"number": 0.333, "median_distance_angstrom": 2.819}}}, "spectrum": {"note": "Near and below the gap it includes the defect states that so fast a quench leaves.", "photon_energy_ev": [0.4, 0.9, 1.4, 1.9, 2.4, 2.9, 3.4, 3.9], "epsilon_2": [0.0, 0.099, 2.956, 7.353, 10.03, 10.82, 11.352, 10.892]}, "notes_on_the_results": {"remarks": ["HSE06's highest filled and lowest empty levels at Γ, which may be a defect's, lie 1.15, 0.93, 1.00, 1.00 eV apart in the cells. It puts the six levels on each side of the gap 0.38 eV further apart, on average, than r²SCAN does.", "The cells' own indices are 3.401, 3.497, 3.353, 3.517, and those cells' mean density is 4.991 g/cm³."]}, "run_times": ["melt and quench on a learned NEP in LAMMPS, and an anneal on PET-MAD-S 1.6, 6 runs (100 atoms): 976 to 2,104 s each on 4 vCPUs (AMD EPYC).", "r²SCAN+rVV10 relaxation in VASP, 6 runs (100 atoms): 520 to 6,633 s each on 16 vCPUs (AMD EPYC, Intel Xeon).", "r²SCAN response to a field in VASP, 4 runs (100 atoms): 1,460 to 2,793 s each on 16 vCPUs (AMD EPYC, Intel Xeon).", "r²SCAN+rVV10 force constants in VASP, 4 runs (100 atoms): 521 to 810 s each on 16 vCPUs (AMD EPYC, Intel Xeon).", "r²SCAN+rVV10 elastic constants in VASP, 6 runs (100 atoms): 767 to 2,560 s each on 16 vCPUs (AMD EPYC, Intel Xeon).", "HSE06 levels in VASP, 4 runs (100 atoms): 166 to 242 s each on 16 vCPUs (AMD EPYC).", "r²SCAN optical spectrum in VASP, 4 runs (100 atoms): 606 to 1,110 s each on 16 vCPUs (AMD EPYC)."]}